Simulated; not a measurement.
{"formula": "YTaIr2Sb2", "space_group": "Pmn2_1", "property": "orbital make-up of the electronic states", "method": {"name": "r²SCAN, with Löwdin's projections of the states", "program": "our DFT code", "known_error": "In our tests on 61 crystals, our DFT code and VASP agreed within 0.05 eV on a centre and 1 point on a share nine times in ten, but another choice of orbitals often changes a share by 10 to 60% of itself, and typically moves a centre by 0.1 eV, or by 0.3 for an early metal's d and 0.7 for a metal's p."}, "notes": ["Our DFT code projects the states on free atoms' orbitals, made orthogonal by Löwdin's method, and our own script averages over energy, so counts and shares are approximate.", "A shell's centre is the mean energy of the middle 80% of its filled states, over all its element's atoms, and its marks are the means around their 10% and 90% points. Its count includes its share of the bonds, so a formally empty shell has one too.", "Energies are from the valence-band top, and states are counted down to −12 eV, or −17 for Y 4d, Ta 5d, Sb 5s and Sb 5p. A shell may have gaps between its marks, so its centre is a mean and needn't be a level. Weight in a distant band can pull a mark far out, and the centre too.", "The shares of the highest filled and the lowest empty state are means over any states that are degenerate with them. Those within 0.3 eV can differ, since a flatter band nearby can outweigh that state.", "The rest of the states lies in shells that aren't named, such as most elements' outer s, or in no orbital, as between the atoms. Most metals' empty p shells aren't projected on, so their neighbours' counts and shares take in part of that weight.", "The d shell of Y is wide enough to take in part of the neighbours' states, so its weight in the filled states can be too high.", "These states are calculated without spin–orbit coupling, which would split Ir 5d, Sb 5p and Ta 5d.", "The remaining notes are on the crystal's structure and ground state.", "With spin–orbit coupling a gap in r²SCAN is usually too narrow, so it needn't be nearer the real one than the gap without."], "caution": "The crystal's structure or ground state is in some doubt; see the notes after the results.", "structure": {"cell": {"a": 4.49, "b": 9.041, "c": 6.354}, "sites": [["Y", "2a", 0, 0.1239, 0], ["Ta", "2a", 0, 0.6187, 0.0126], ["Ir", "2a", 0, 0.3914, 0.2748], ["Ir", "2a", 0, 0.8486, 0.2312], ["Sb", "2a", 0, 0.1287, 0.4956], ["Sb", "2a", 0, 0.627, 0.5206]], "relaxed_in": "r²SCAN", "starting_structure": "a calculated one from the Open Quantum Materials Database"}, "values": {"filled_shells": {"Y 4d": {"electrons_per_atom": 2.2, "centre_eV": -2.46, "lower_mark_eV": -7.3, "upper_mark_eV": -0.4}, "Ta 5d": {"electrons_per_atom": 3.8, "centre_eV": -2.79, "lower_mark_eV": -5.7, "upper_mark_eV": -0.7}, "Ir 5d": {"electrons_per_atom": 8.1, "centre_eV": -3.04, "lower_mark_eV": -4.9, "upper_mark_eV": -1.3}, "Sb 5s": {"electrons_per_atom": 1.5, "centre_eV": -10.2, "lower_mark_eV": -11.0, "upper_mark_eV": -6.0}, "Sb 5p": {"electrons_per_atom": 3.5, "centre_eV": -3.68, "lower_mark_eV": -5.9, "upper_mark_eV": -0.9}}, "shares_within_0.3_eV_of_the_valence_band_top_percent": {"Y 4d": 32, "Ir 5d": 23, "Ta 5d": 19, "Sb 5p": 18, "Sb 5s": 1, "the rest": 7}, "shares_within_0.3_eV_of_the_conduction_band_bottom_percent": {"Ta 5d": 68, "Ir 5d": 10, "Sb 5p": 8, "Y 4d": 6, "Sb 5s": 3, "the rest": 5}, "shares_of_the_highest_filled_state_percent": {"Y 4d": 42, "Ta 5d": 22, "Sb 5p": 16, "Ir 5d": 15, "the rest": 5}, "shares_of_the_lowest_empty_state_percent": {"Ta 5d": 73, "Ir 5d": 7, "Sb 5p": 7, "Y 4d": 6, "Sb 5s": 2, "the rest": 5}}, "ground_state": {"method": "r²SCAN", "program": "our DFT code", "energy_above_hull_meV_per_atom": 16, "magnetic_order": "none"}, "notes_on_the_results": {"notes": ["The remaining notes are on the crystal's structure and ground state.", "Without spin–orbit coupling, a narrow gap in r²SCAN of a compound of Sb, Te, Hg or Tl can be too wide as well as too narrow."]}, "run_times": {"this_property": ["Our DFT code, r²SCAN single point with density of states (12 atoms, 72 k-points, 702-point k-mesh for the density of states): 41 s on 16 vCPUs (AMD EPYC)."]}}